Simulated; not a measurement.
{"formula": "CuCl", "space_group": "F-43m", "property": "the electronic and static permittivities, Born charges and optical vibrations at Γ", "method": {"name": "the dielectric response, starting from the crystal as relaxed in HSE06+D3", "program": "our DFT code", "run_in": "HSE06+D3", "as_run": ["Our DFT code calculated the response to a field and the vibrations at Γ by perturbation theory in HSE06+D3, for the relaxed crystal."], "by_quantity": ["birefringence: HSE06+D3, of the electrons alone, at long wavelengths; in size", "refractive index: HSE06+D3, of the electrons alone, at long wavelengths"], "in_general": "Perturbation theory gives the electronic permittivity and, except in most magnets, the Born charges. Where it can't take the ground state's functional, another stands in. Harmonic vibrations give the ions' part. Against measurements, r²SCAN's electronic permittivity was typically 5% off (HSE06's 2%), at worst 31% high or 66% low, and the top frequency 3%. Across 120 crystals, r²SCAN's static permittivity was typically 4% off below 20, and 21% above. Our DFT code gives the electrons' response and force constants. A repeat uses VASP. Our own scripts take slopes where runs give only forces or Berry phases, impose symmetry and sum rules, find the modes, and apply Gonze and Lee's formulas."}, "notes": ["Our DFT code calculated the response to a field and the vibrations at Γ by perturbation theory in HSE06+D3, for the relaxed crystal."], "structure": {"cell": {"a": 5.351}, "sites": [["Cu", "4a", 0, 0, 0], ["Cl", "4c", 0.25, 0.25, 0.25]], "relaxed_in": "HSE06+D3", "starting_structure": "a measured one from the Crystallography Open Database"}, "values": {"electronic_permittivity": 3.78, "static_permittivity": 5.7, "refractive_index": 1.945, "birefringence": 0, "lowest_optical_vibration_at_Γ_in_cm⁻¹": 174, "highest_vibration_at_Γ_without_the_longitudinal_shift_in_cm⁻¹": 174, "highest_vibration_at_Γ_with_the_longitudinal_shift_in_cm⁻¹": 215}, "notes_on_the_results": {"notes": ["Electronic permittivity ε∞, with the ions held: 3.78. Well below the gap and above the vibrations, the mean gives a refractive index of 1.945.", "Born charges in e, as means over directions: Cu +1.03, Cl −1.03.", "Static permittivity, with the ions free and the cell held: 5.74. The ions' part comes from the vibration at 174 cm⁻¹, whose kinetic energy is 64% Cl and 36% Cu.", "Optical vibrations at Γ, without the longitudinal shift, in cm⁻¹: 174* (×3). Those marked * are infrared-active. With the field that a long polar wave brings, the highest frequency in any direction is 215 cm⁻¹."]}, "run_times": {"this_calculation": ["Our DFT code, HSE06+D3 DFPT Γ-point phonons with their ground state (2 atoms, 8×8×8 k-mesh): 1.7 min on 16 vCPUs (Intel Xeon).", "Our DFT code, HSE06 single point (2 atoms, 6×6×6 k-mesh): 18 s on 16 vCPUs (Intel Xeon).", "Our DFT code, HSE06 DFPT permittivity and Born charges with their ground state (2 atoms, 6×6×6 k-mesh, 6×6×6 k-mesh for the field's response in a reduced basis, 4×4×4 k-mesh for the exact exchange in that response): 37 s on 16 vCPUs (Intel Xeon).", "Together these used 42 vCPU-minutes."]}}